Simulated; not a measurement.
{"material": "amorphous Ge₃₉Sb₂₇Se₃₄", "family": "infrared chalcogenide glasses", "design": {"base": "Se", "second": "Ge", "second_percent": 39, "third": "Sb", "third_percent": 27, "fourth": null, "fourth_percent": 0}, "nominal_atomic_percent": {"Ge": 39.0, "Sb": 27.0, "Se": 34.0}, "method": "One cell of this glass, which learned potentials quenched from the melt and DFT then relaxed. One cell's values scatter about the glass's. The melts were cooled under a load, which was chosen to bring six trial glasses near their measured densities. So fast a quench leaves more disorder than a real glass has, and the composition may really crystallise or unmix. VASP then calculated the cells in r²SCAN+rVV10 at one k-point, without spin. A cell counts as relaxed if no force is over 0.15 eV/Å. A learned potential proposes how the ions follow a strain or a field, and directions in which it slides are pinned. That can leave one cell's modulus a fifth too high. The moduli are Voigt's averages, an upper bound. Neighbours are counted within 0.4 Å of the sum of their covalent radii but not across four-membered rings, and their means are over the atoms. The mean bond length averages each kind of bond's median. The formation energy is from the elements' crystals and molecules, whose runs had their own cutoff and k-meshes, with no correction. The electrons' responses are plain r²SCAN's. The spectrum is of independent electrons on a finer mesh, with the empty bands raised by HSE06's shift. Tauc's line is fitted where α is 100,000 to 400,000 per cm. The index is at 1550 nm, from that spectrum alone. The index leaves out the defects' absorption, below the Tauc gap or under 0.25 eV in r²SCAN. A nearly gapless cell's index can be a fifth from the others'.", "check_against_measurements": {"summary": "Against measurements on chalcogenide films and glasses, this method's mean error, and its root-mean-square error in a change, were: density 3% low and 4% (32 cases, and 1 with no value); Young's modulus 14% low and 20% (32 cases); index 7% high and 11% (18 cases); dielectric constant κ 4% high and 24% (8 cases, and 2 with no value); Tauc gap 22% low and 29% (27 cases). Over amorphous materials of all sorts, they were 1% high and 2% for 50 bond lengths, and 1% high and 13% for 53 coordination numbers. Between like materials the Tauc gap did no better than predicting no change. There were too few cases to judge dielectric constant κ. No formation energy or thermal conductivity was compared.", "properties": {"density": {"bar": "met", "least_change_taken_as_resolved": "10%"}, "Young's modulus": {"bar": "missed, with an error in a change of 20%, against a bar of 13% and 44% for predicting no change", "least_change_taken_as_resolved": "22%"}, "refractive index": {"bar": "missed, with an error in a change of 11%, against a bar of 3.5% and 22% for predicting no change", "least_change_taken_as_resolved": "13%"}, "mean bond length": {"bar": "missed, with an error in a change of 2.7% among films, against a bar of 2% and 22% for predicting no change", "least_change_taken_as_resolved": "4%"}, "mean coordination number": {"bar": "missed, with an error in a change of 13% (15% among films), against a bar of 10% and 69% for predicting no change", "least_change_taken_as_resolved": "17%"}}, "failed": {"Tauc gap, between like materials": "an error in a change of 29%, against a bar of 9% and 24% for predicting no change"}}, "atoms_in_the_cell": {"Ge": 38, "Sb": 26, "Se": 33}, "density_g_per_cm3": 5.296, "youngs_modulus_gpa": 34.816, "mean_coordination": 3.134, "mean_bond_length_angstrom": 2.605, "formation_energy_ev_per_atom": -0.028, "bulk_modulus_gpa": 23.262, "shear_modulus_gpa": 13.92, "failures": [], "structure_from_the_learned_potential": {"cubic_cell_side_angstrom": 13.909, "positions_angstrom": {"Ge": [[2.021, 0.896, 7.643], [2.678, 4.455, 5.02], [0.632, 2.914, 13.869], [4.705, 10.496, 6.081], [13.279, 3.298, 9.551], [10.916, 11.479, 11.054], [5.53, 8.245, 5.509], [9.769, 3.052, 7.13], [12.546, 13.022, 0.309], [4.247, 3.681, 2.051], [1.697, 9.56, 8.321], [6.099, 12.932, 3.41], [9.065, 11.594, 1.18], [4.712, 6.016, 12.578], [0.159, 3.989, 5.534], [12.963, 0.87, 9.843], [8.818, 0.757, 10.573], [13.18, 10.442, 11.23], [9.518, 0.131, 1.505], [11.543, 1.4, 4.084], [12.33, 11.758, 7.56], [12.704, 8.24, 10.281], [9.145, 10.865, 12.71], [1.263, 10.005, 12.692], [12.073, 0.314, 7.642], [11.505, 9.064, 0.187], [2.337, 7.986, 11.604], [12.303, 1.222, 1.736], [10.871, 4.638, 1.823], [1.164, 13.513, 9.561], [8.397, 0.838, 5.009], [11.495, 4.443, 8.261], [13.143, 1.689, 5.896], [7.745, 4.441, 9.886], [0.241, 11.31, 9.153], [2.037, 13.78, 0.964], [7.088, 9.143, 3.734], [6.312, 4.925, 1.619]], "Sb": [[1.066, 7.198, 9.453], [9.923, 10.971, 8.583], [6.791, 12.194, 5.937], [4.969, 6.073, 8.711], [7.214, 7.487, 7.498], [3.315, 6.804, 6.361], [4.688, 2.477, 4.398], [8.767, 7.309, 2.664], [2.285, 5.455, 2.501], [11.506, 6.362, 11.776], [3.115, 0.087, 11.283], [4.933, 8.052, 10.85], [3.284, 10.086, 2.142], [11.261, 8.476, 8.057], [4.306, 10.376, 8.677], [5.749, 3.496, 12.324], [6.472, 10.988, 1.611], [9.905, 6.26, 9.397], [0.535, 9.676, 1.359], [1.852, 3.473, 8.439], [12.602, 7.114, 3.745], [5.189, 13.119, 9.361], [2.544, 11.168, 4.728], [4.282, 7.51, 2.89], [6.071, 12.963, 13.213], [0.906, 9.082, 5.829]], "Se": [[3.94, 0.074, 3.496], [7.786, 4.045, 0.029], [13.573, 4.712, 11.405], [0.862, 1.803, 2.278], [9.816, 3.052, 4.652], [11.178, 0.009, 11.344], [8.174, 0.547, 13.163], [7.549, 3.716, 7.512], [4.079, 2.273, 0.154], [7.399, 0.943, 2.643], [10.504, 10.0, 2.248], [2.971, 2.82, 10.647], [10.315, 13.276, 4.284], [12.724, 10.747, 5.471], [7.128, 9.722, 8.721], [5.786, 7.122, 0.633], [6.988, 11.066, 11.704], [9.597, 3.091, 10.779], [0.391, 0.503, 12.977], [12.956, 5.729, 6.778], [0.252, 12.185, 2.076], [8.52, 10.452, 5.139], [9.721, 0.723, 7.722], [10.242, 7.027, 4.772], [11.878, 3.008, 0.178], [13.063, 4.542, 3.301], [12.188, 6.762, 1.113], [7.223, 5.383, 3.711], [4.359, 0.54, 7.309], [9.416, 8.489, 12.833], [3.06, 11.536, 12.666], [2.395, 6.115, 13.136], [1.143, 0.379, 5.492]]}}, "structure_relaxed_by_dft": {"cubic_cell_side_angstrom": 13.882, "positions_angstrom": {"Ge": [[2.04, 0.823, 7.668], [2.678, 4.417, 4.929], [0.557, 2.999, 13.876], [4.721, 10.327, 6.087], [13.227, 3.23, 9.583], [10.854, 11.419, 11.015], [5.631, 8.096, 5.478], [9.758, 3.019, 7.115], [12.559, 13.048, 0.331], [4.34, 3.703, 1.997], [1.709, 9.384, 8.282], [6.068, 12.895, 3.413], [8.979, 11.587, 1.144], [4.721, 6.002, 12.5], [0.171, 3.928, 5.512], [12.985, 0.783, 9.822], [8.777, 0.745, 10.493], [13.109, 10.392, 11.25], [9.444, 0.185, 1.304], [11.451, 1.282, 4.062], [12.402, 11.7, 7.462], [12.644, 8.128, 10.411], [9.037, 10.839, 12.652], [1.167, 9.98, 12.785], [12.096, 0.283, 7.601], [11.442, 9.038, 0.015], [2.304, 7.987, 11.669], [12.358, 1.241, 1.786], [10.893, 4.726, 1.897], [1.243, 13.38, 9.59], [8.311, 0.799, 4.97], [11.466, 4.411, 8.276], [13.128, 1.613, 5.802], [7.737, 4.448, 9.814], [0.273, 11.172, 9.117], [2.083, 13.756, 0.947], [7.091, 9.223, 3.711], [6.393, 4.953, 1.568]], "Sb": [[1.058, 7.102, 9.512], [9.993, 10.908, 8.482], [6.737, 12.116, 5.965], [4.87, 6.102, 8.756], [7.21, 7.456, 7.588], [3.351, 6.719, 6.323], [4.729, 2.552, 4.386], [8.783, 7.395, 2.664], [2.295, 5.391, 2.393], [11.369, 6.185, 11.855], [3.226, 0.104, 11.257], [4.902, 8.172, 10.863], [3.223, 10.102, 2.091], [11.396, 8.468, 8.051], [4.37, 10.422, 8.733], [5.785, 3.49, 12.229], [6.363, 10.955, 1.582], [9.868, 6.316, 9.338], [0.427, 9.698, 1.518], [1.81, 3.425, 8.41], [12.531, 7.292, 3.755], [5.324, 13.213, 9.353], [2.533, 10.982, 4.76], [4.224, 7.517, 2.835], [5.957, 13.073, 13.218], [0.813, 8.922, 5.803]], "Se": [[3.916, 0.138, 3.556], [7.836, 4.203, 13.757], [13.519, 4.651, 11.473], [0.857, 1.894, 2.328], [9.811, 3.016, 4.628], [11.151, 13.871, 11.3], [8.066, 0.711, 13.089], [7.506, 3.683, 7.466], [4.118, 2.299, 0.099], [7.376, 0.935, 2.583], [10.577, 10.078, 2.133], [2.927, 2.782, 10.649], [10.217, 13.16, 4.327], [12.761, 10.727, 5.333], [7.07, 9.753, 8.744], [5.747, 7.15, 0.656], [6.878, 11.175, 11.691], [9.573, 3.083, 10.704], [0.403, 0.58, 12.958], [12.997, 5.65, 6.816], [0.283, 12.246, 2.135], [8.571, 10.441, 5.178], [9.733, 0.697, 7.723], [10.196, 7.108, 4.826], [11.794, 3.024, 0.252], [13.096, 4.717, 3.321], [12.201, 6.793, 0.976], [7.292, 5.381, 3.675], [4.373, 0.503, 7.225], [9.265, 8.436, 12.788], [2.936, 11.545, 12.881], [2.423, 6.0, 13.084], [1.144, 0.244, 5.522]]}}, "run_times": ["melt and quench on a learned NEP in LAMMPS, and an anneal on PET-MAD-S 1.6, 6 runs (97 to 103 atoms): 1,399 to 1,545 s each on 4 vCPUs (AMD EPYC).", "r²SCAN+rVV10 relaxation in VASP, 6 runs (97 to 103 atoms): 460 to 1,234 s each on 16 vCPUs (AMD EPYC, Intel Xeon).", "r²SCAN response to a field in VASP, 3 runs (97 to 103 atoms): 1,911 to 3,601 s each on 16 vCPUs (Intel Xeon).", "r²SCAN+rVV10 force constants in VASP, 3 runs (97 to 103 atoms): 517 to 712 s each on 16 vCPUs (AMD EPYC).", "r²SCAN+rVV10 elastic constants in VASP, 6 runs (97 to 103 atoms): 545 to 1,200 s each on 16 vCPUs (AMD EPYC, Intel Xeon).", "HSE06 levels in VASP, 4 runs (97 to 103 atoms): 169 to 288 s each on 16 vCPUs (AMD EPYC).", "r²SCAN optical spectrum in VASP, 4 runs (97 to 103 atoms): 332 to 573 s each on 16 vCPUs (AMD EPYC, Intel Xeon).", "r²SCAN response to a field in VASP, with no result: 91 s on 16 vCPUs (AMD EPYC)."]}